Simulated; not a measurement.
{"formula": "SrPdSn2Ge", "space_group": "I4mm", "property": "orbital make-up of the electronic states", "method": {"name": "r²SCAN, with Löwdin's projections of the states", "program": "our DFT code", "known_error": "In our tests on 61 crystals, our DFT code and VASP agreed within 0.05 eV on a centre and 1 point on a share nine times in ten, but another choice of orbitals often changes a share by 10 to 60% of itself, and typically moves a centre by 0.1 eV, or by 0.3 for an early metal's d and 0.7 for a metal's p."}, "notes": ["Our DFT code projects the states on free atoms' orbitals, made orthogonal by Löwdin's method, and our own script averages over energy, so counts and shares are approximate.", "A shell's centre is the mean energy of the middle 80% of its filled states, over all its element's atoms, and its marks are the means around their 10% and 90% points. Its count includes its share of the bonds, so a formally empty shell has one too.", "Energies are from the Fermi level, and states are counted down to −12 eV, or −17 for Sn 5s, Sn 5p, Ge 4s and Ge 4p. A shell may have gaps between its marks, so its centre is a mean and needn't be a level. Weight in a distant band can pull a mark far out, and the centre too.", "Densities of states are of both spins, and are converged to about 5%, except beside narrow peaks and in dips. Those at the Fermi level are averaged over about 0.1 eV, so beside a steep edge they take in its tail.", "The rest of the states lies in shells that aren't named, such as most elements' outer s, or in no orbital, as between the atoms. Most metals' empty p shells aren't projected on, so their neighbours' counts and shares take in part of that weight.", "The empty d shell of Sr is projected on for the shares, and not for the counts.", "The d shell of Sr is wide enough to take in part of the neighbours' states, so its weight at the Fermi level can be too high.", "These states are calculated without spin–orbit coupling, which would split Sn 5p."], "structure": {"cell": {"a": 4.694, "c": 11.005}, "sites": [["Sr", "2a", 0, 0, 0], ["Pd", "2a", 0, 0, 0.3633], ["Sn", "4b", 0, 0.5, 0.2445], ["Ge", "2a", 0, 0, 0.586]], "relaxed_in": "r²SCAN", "starting_structure": "a calculated one from the Open Quantum Materials Database"}, "values": {"filled_shells": {"Pd 4d": {"electrons_per_atom": 9.4, "centre_eV": -3.69, "lower_mark_eV": -5.0, "upper_mark_eV": -2.2}, "Sn 5s": {"electrons_per_atom": 1.5, "centre_eV": -7.17, "lower_mark_eV": -10.5, "upper_mark_eV": -1.7}, "Sn 5p": {"electrons_per_atom": 2.7, "centre_eV": -3.25, "lower_mark_eV": -7.9, "upper_mark_eV": -0.7}, "Ge 4s": {"electrons_per_atom": 1.6, "centre_eV": -8.48, "lower_mark_eV": -10.7, "upper_mark_eV": -3.6}, "Ge 4p": {"electrons_per_atom": 3.0, "centre_eV": -2.98, "lower_mark_eV": -7.0, "upper_mark_eV": -0.7}}, "states_at_the_fermi_level_per_eV_per_atom": 0.3, "mean_states_per_eV_per_atom_in_ranges_from_the_fermi_level": {"−1.5 to 0 eV": 0.41, "−0.3 to 0 eV": 0.29, "0 to 0.3 eV": 0.3, "0 to 1.5 eV": 0.34}, "shares_at_the_fermi_level_percent": {"Sn 5p": 39, "Ge 4p": 23, "Sr 4d": 13, "Pd 4d": 11, "Sn 5s": 7, "Ge 4s": 2, "the rest": 5}, "states_at_the_fermi_level_per_eV_per_atom_of_its_element": {"Sr 4d": 0.2, "Pd 4d": 0.16, "Sn 5s": 0.053, "Sn 5p": 0.3, "Ge 4s": 0.023, "Ge 4p": 0.35}}, "ground_state": {"method": "r²SCAN", "program": "our DFT code", "energy_above_hull_meV_per_atom": 0, "magnetic_order": "none"}, "notes_on_the_results": {"notes": ["Within 1.5 eV of the Fermi level the density of states, per eV and atom and averaged over about 0.1 eV, is highest (0.70) at the upper end of that range. Within 1.5 eV of the Fermi level it is lowest (0.21) at +0.70 eV."]}, "run_times": {"this_property": ["Our DFT code, r²SCAN single point with density of states, 2 runs (5 atoms, 8×8×8 k-mesh, 15×15×15 k-mesh for the density of states): 55 to 67 s each on 4 vCPUs (AMD EPYC).", "Of these, the runs added for the analysis of the shells (methods run: r²SCAN) used 3.7 vCPU-minutes.", "Of these, the runs added for the analysis of the Fermi level (methods run: r²SCAN) used 4.5 vCPU-minutes.", "A calculation may also rest on runs that weren't added for it."]}}